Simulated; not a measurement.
{"formula": "Nb5Cu4Si4", "space_group": "I4/m", "property": "vacancy", "of": {"defect": "Nb vacancy", "site": ["Nb", "2a", 0, 0, 0], "ends_as": "Cu on Nb's site, 4.4 Å from a vacancy of Cu", "charge": 0}, "method": {"name": "r²SCAN supercell, relaxed in a fixed cell", "program": "dft", "known_error": "In 25 pure metals the vacancy's energy was 0.3 eV from the measured one on average and up to 1.1 eV off; no alloy or metallic compound was checked, and of magnetic compounds only two oxides, whose O vacancies were 0.3 and 0.9 eV too high."}, "notes": ["It is in a supercell of 65 atoms that repeats every 10.2 Å.", "In the compound the chemical potential of Nb is at most its element's, and wherever it is lower, the vacancy costs less by as much.", "An element's sites are numbered in the order in which the structure lists them."], "structure": {"cell": {"a": 10.178, "c": 3.592}, "sites": [["Nb", "2a", 0, 0, 0], ["Nb", "8h", 0.3042, 0.3703, 0], ["Cu", "8h", 0.1035, 0.581, 0], ["Si", "8h", 0.0586, 0.2536, 0]], "relaxed_in": "r²SCAN", "starting_structure": "a measured one from the Crystallography Open Database"}, "values": {"formation_energy_with_its_atom_put_in_its_element_eV": 3.19, "the_same_with_no_atom_moved_eV": 4.07, "element_as": "bcc Nb (space group Im-3m)", "change_of_net_moment_muB": 0.0}, "ground_state": {"method": "r²SCAN", "program": "dft", "energy_above_hull_meV_per_atom": 0, "magnetic_order": "none"}, "notes_on_the_results": {"notes": ["Of the sites that DFT relaxed, the cheapest is Nb1.", "Relaxing moves the nearest atoms: 4 Si by 0.07 Å inwards on average; 8 Nb by under 0.01 Å on average. One Cu atom moves into the empty site and leaves its own, so the defect is an antisite, 4.4 Å from a vacancy of Cu. The distances that shorten by 0.4 Å or more, to under 3.6 Å, are 2 Cu–Nb from 4.60 to 2.98 Å, 2 Cu–Nb from 6.93 to 2.99 Å, 2 Cu–Nb from 5.94 to 2.99 Å, 1 Cu–Si from 6.07 to 2.55 Å, 1 Cu–Si from 6.86 to 2.57 Å and 1 Cu–Si from 3.97 to 2.57 Å.", "A learned potential (PET-OMat) gave DFT its first guesses, and found no other low minimum by pushing the atoms around this vacancy. The potential also relaxed nearby atoms of other elements into the empty site. Only its lowest result was a further starting structure for DFT, with one Cu moved in from 4.4 Å away. That led to the lowest form. A form with the site still empty could persist behind a barrier, which wasn't calculated. Such a starting structure might lower another site too. Such a search can miss a still lower form. Also relaxed: Nb2, 0.41 eV higher (its largest move is Si's 0.13 Å); Nb1 from its first guess, 0.68 eV higher (its largest move is Si's 0.14 Å). Part of that comparison is only on the relaxation's coarser k-points."]}, "run_times": {"this_property": ["The learned potential PET-OMat, relaxations of a supercell with a vacancy (64 atoms, 2 defect positions): 25 s on 16 vCPUs (AMD EPYC).", "r²SCAN relaxation in a fixed cell, 2 runs (64 atoms, 16 k-points, 4 steps): 21 to 56 s each on 16 vCPUs (Intel Xeon).", "r²SCAN single point, 6 runs (64 atoms, 16 k-points): from 20 s to 1.7 min (spin-polarised) on 16 vCPUs (Intel Xeon), summing to 6.0 min.", "r²SCAN single point, 2 runs (13 atoms): 9 s (80 k-points) and 3.7 min (720 k-points) on 4 vCPUs (Intel Xeon 6975P-C).", "r²SCAN relaxation in a fixed cell, 2 runs (16 k-points, 5 steps): 6.6 min (64 atoms) and 7.1 min (65 atoms) on 4 vCPUs (Intel Xeon).", "r²SCAN single point, 3 runs (64 atoms): from 8.9 min (144 k-points) to 12 min (16 k-points, spin-polarised) on 4 vCPUs (Intel Xeon), summing to 32 min.", "r²SCAN single point (64 atoms, 144 k-points): 6.2 min on 16 vCPUs (Intel Xeon).", "Together these used 7.0 vCPU-hours.", "Its runs, timed or not, include those on the perfect crystal, but not any shared ones behind its element's energy.", "Besides those, the learned potential PET-OMat, relaxations with an atom of another element moved into the empty site: 9 min on 16 vCPUs (AMD EPYC), for 64 vacancies at once."]}}